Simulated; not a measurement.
{"formula": "Zr3N4", "space_group": "I-43d", "property": "point defect", "of": {"defect": "N vacancy"}, "method": {"name": "r²SCAN supercell at one k-point, searched from several starting structures in PBEsol, corrected for its size, and set against HSE06's band edges", "program": "VASP 6.6.1, with our DFT code for the band edges and the permittivity, and pydefect 0.10.1 for the correction", "known_error": "Seven anion vacancies' levels were 0.6 eV from measured ones on average; formation energies were 0.5 eV off for Schottky and Frenkel pairs, nearly all in halides, and a like calculation of neutral oxygen vacancies was 0.8 eV off."}, "notes": ["Charges from +3 to +1 were calculated, in a supercell of 56 atoms whose images lie 9.6 Å apart. There, at one mean-value k-point, away from Γ, VASP relaxed five defect structures with PBEsol, and then, with r²SCAN, the best at each charge that the defect held. A relaxation stops, often at its first step in the second functional, once it is predicted to gain under 4 meV more in the first or 8 meV in the second, and that gain is counted. One that runs out of steps may have up to 50 meV left. The size correction (after Kumagai and Oba) uses a static permittivity of 44.", "The remaining notes are on the crystal's structure and ground state.", "The measured crystal that matches it was made under high pressure, and may be only metastable at normal pressure.", "A real form can lie above another if it is made at high pressure or temperature. DFT can also misrank two forms, as r²SCAN puts rutile above anatase, and hcp Co above bcc."], "caution": "Some of these results are doubtful; see the notes after them.", "values": {"host_band_gap_eV": 1.56, "stable_charges": [3, 2, 1, 0], "further_charges_may_be_stable": true, "transition_levels": [{"charges": "+3/+2", "above_valence_band_eV": 0.66, "below_conduction_band_eV": 0.9}, {"charges": "+2/+1", "above_valence_band_eV": 0.94, "below_conduction_band_eV": 0.62}, {"charges": "+1/0", "above_valence_band_eV": 1.56, "below_conduction_band_eV": 0.0, "kind": "shallow donor"}], "formation_energy_with_fermi_level_at_valence_band_top_eV": {"+3": -0.36, "+2": 0.3, "+1": 1.25, "0": 2.8}, "formation_energy_with_fermi_level_in_mid_gap_eV": 1.87, "growth_for_these_energies": {"chemical_potentials_from_elements_at_0_K_eV": {"N": 0.0}, "in_equilibrium_with": ["the phases into which the crystal would decompose, in its place", "solid Zr₄N₅ from OQMD"]}, "unpaired_electrons": {"+3": 0, "+2": 1, "+1": 0}, "capture_of_a_carrier": {"charge_before": 3, "captures": "electron", "zero_phonon_line_eV": 0.9, "relaxation_energy_eV": 0.45, "mean_phonon_energy_meV": 49, "huang_rhys_factor": 9.2, "classical_barrier_to_nonradiative_capture_eV": 0.11, "emission_peak_if_radiative_eV": 0.45, "emission_width_at_300_K_eV": 0.41}}, "structure": {"cell": {"a": 6.776}, "sites": [["Zr", "12a", 0.375, 0, 0.25], ["N", "16c", 0.0647, 0.0647, 0.0647]], "relaxed_in": "r²SCAN", "starting_structure": "a measured one from the Crystallography Open Database"}, "ground_state": {"method": "r²SCAN", "program": "our DFT code", "energy_above_hull_meV_per_atom": 61, "magnetic_order": "none"}, "notes_on_the_results": {"notes": ["Aligned by the mean electrostatic potential, HSE06's valence-band top lies 0.44 eV below r²SCAN's, and its conduction-band bottom 0.12 eV above r²SCAN's, whose gap is 1.01 eV with the supercell's settings. Unless it is said below, a deep level stays put while those edges move, so its depth changes by that edge's shift.", "The level (+1/0) is shallow: no supercell had that charge, and a hydrogen-like model with a calculated band mass of 0.43 free-electron masses binds it by under 0.01 eV.", "At a charge of +3, its 6 nearest Zr (at first 2.22 to 2.49 Å away) move about 0.1 Å outwards, and its 3 nearest N (at first 2.66 Å away) move about 0.3 Å inwards. At a charge of +2, with one unpaired electron and 51% of the atoms' spin on three Zr, its 6 nearest Zr (at first 2.22 to 2.49 Å away) move about 0.1 Å outwards, and its 3 nearest N (at first 2.66 Å away) move about 0.15 Å inwards. At a charge of +1, its 6 nearest Zr (at first 2.22 to 2.49 Å away) move about 0.05 Å outwards, and its 3 nearest N (at first 2.66 Å away) move about 0.1 Å inwards.", "By these energies the crystal can't form from N₂ at 1000 K and 1 bar (−1.03 eV for N), so, of the growths that its competing phases allow, the one that needs the least of that gas is taken, whether or not it is the best. These energies put the crystal 32 meV per atom above its competing phases of other formulas, so it is taken as level with them, which narrows the chemical potentials' range or fixes them.", "At a charge of +3 the defect can capture an electron from the conduction-band bottom, which frees 0.90 eV. The atoms then move, by 1.5 amu^½ Å in mass-weighted distance, and give 0.45 eV to phonons, so the emission peaks at 0.45 eV. Of that relaxation, 0.15 eV is the correction for the cell's size, mostly for the ions' polarisation beyond it. The motion and its forces are only those within the cell. By the forces that set off that motion, the phonons' mean energy is 49 meV, and so the Huang–Rhys factor is 9.2. That makes the band 0.35 eV wide at half its height in the cold, and 0.41 eV at 300 K. The two states' parabolas cross 0.11 eV up, which is the classical barrier to capture without light. Any error in HSE06's gap passes into these energies. Stiff modes rule the phonons' mean energy, so the Huang–Rhys factor is a lower bound. In our tests in GaN, this method's emission peaks were 0.15 to 0.9 eV too low.", "No run was made at a charge of 0, so a deeper state there isn't ruled out. No run was made at a negative charge, since the search stops where PBEsol shows no level of the defect's own for more electrons, so such a state isn't ruled out. No search was made for a distortion that traps its electron on the host's atoms, and one so light is taken to stay free.", "With the Fermi level less than 0.12 eV above the valence-band top its energy is below zero, so it would form until it had pushed the Fermi level back.", "The remaining notes are on the crystal's structure and ground state.", "The crystal lies 61 meV per atom above another structure of this formula, one from the Materials Project in space group Pnma.", "At its size, the gap in r²SCAN is typically 20 to 40% too narrow, by our tests, and can be under half the real one."]}, "run_times": {"this_property": ["Our DFT code, r²SCAN single point (14 atoms, 4×4×4 k-mesh): 8 s on 4 vCPUs (AMD EPYC).", "Our DFT code, HSE06 single point with band energies (14 atoms, 5×5×5 k-mesh, bands at 1 k-point): 42 s on 16 vCPUs (AMD EPYC).", "Our DFT code, r²SCAN single point with band energies (14 atoms, 5×5×5 k-mesh, bands at 4 k-points): 7 s on 4 vCPUs (AMD EPYC).", "Our DFT code, r²SCAN DFPT Γ-point phonons, permittivity and Born charges with their ground state (14 atoms, 6×6×6 k-mesh, further k-points of its own for the field's response): 42 s on 16 vCPUs (AMD EPYC).", "pydefect, finite-size charge corrections, 10 runs: 2 to 3 s each on 4 vCPUs, summing to 22 s.", "Its runs, timed or not, include those on the perfect crystal, and any on an element, but not those behind its hull of competing phases."]}}